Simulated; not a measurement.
{"formula": "Ba3TeO6", "space_group": "R-3", "property": "elastic stiffness", "method": {"name": "r²SCAN, from the stresses under strains of about 1% with the atoms relaxed, at 0 K", "program": "dft", "known_error": "In our tests of r²SCAN on semiconductors and insulators without moments, the bulk modulus was typically 6% from the measured one (167 crystals), and the shear modulus 4%, mostly too high (57)."}, "notes": ["The constants are the independent ones, in Voigt's notation, with x along a and y in the plane of a and b.", "The first three moduli are a polycrystal's, as Hill's means of Reuss's and Voigt's bounds, and they give the sound speeds and the Debye temperature. The hydrostatic bulk modulus is a single crystal's, in the limit of zero pressure. The minimum conductivity is Cahill's estimate of what vibrations alone would carry in the same solid fully disordered, at high temperature, and isn't the crystal's.", "An elastically stable crystal can still have unstable vibrations.", "The values leave out spin–orbit coupling.", "The remaining notes are on the crystal's structure and ground state.", "The gap in r²SCAN is typically 20 to 30% too narrow, by our tests."], "caution": "Some of these results are doubtful; see the notes after them.", "values": {"bulk_modulus_GPa": 96.9, "shear_modulus_GPa": 22.4, "young_modulus_GPa": 62.5, "poisson_ratio": 0.39, "elastically_stable": true, "elastic_constants_GPa": {"C11": 145, "C12": 83.2, "C13": 69.6, "C33": 139, "C44": 28.2, "C14": -22.6, "C15": 3.7}, "density_g_per_cm3": 6.18, "hydrostatic_bulk_modulus_GPa": 96.7, "bulk_modulus_bounds_GPa": [96.7, 97.1], "shear_modulus_bounds_GPa": [13.7, 31.2], "universal_anisotropy_index": 6.4, "bulk_over_shear_modulus": 4.32, "young_moduli_along_x_y_z_GPa": [42.5, 42.5, 97.0], "linear_compressibilities_along_x_y_z_per_TPa": [3.16, 3.16, 4.02], "longitudinal_sound_speed_km_per_s": 4.53, "transverse_sound_speed_km_per_s": 1.91, "mean_sound_speed_km_per_s": 2.16, "debye_temperature_K": 249, "minimum_lattice_thermal_conductivity_W_per_m_K": 0.7}, "structure": {"cell": {"a": 6.321, "c": 14.812}, "sites": [["Ba", "3a", 0, 0, 0], ["Ba", "6c", 0, 0, 0.2564], ["Te", "3b", 0, 0, 0.5], ["O", "18f", 0.0573, 0.454, 0.2425]], "relaxed_in": "r²SCAN", "starting_structure": "a calculated one, made by putting other elements into a structure from the Materials Project or the Crystallography Open Database and relaxing it with the learned potential PET-OMat"}, "ground_state": {"method": "r²SCAN", "program": "dft", "energy_above_hull_meV_per_atom": 17, "magnetic_order": "none"}, "notes_on_the_results": {"notes": ["The crystal is so anisotropic that its polycrystal's shear modulus, and what follows from that, is only a rough guide.", "The remaining notes are on the crystal's structure and ground state.", "The crystal lies 17 meV per atom above another structure of this formula, one built by analogy with a form of Sr₃TeO₆, in space group P-1."]}, "run_times": {"this_property": ["r²SCAN relaxation in a fixed cell for the elastic constants, 5 runs (10 atoms, 5×5×5 k-mesh): from 16 s (1 step) to 73 s (5 steps) on 4 vCPUs, summing to 3.3 min."]}}